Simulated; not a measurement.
{"material": "amorphous Hf₈₉Zr₁₁ oxide", "family": "amorphous high-κ oxides", "design": {"base": "Hf", "second": "Zr", "second_percent": 11, "third": null, "third_percent": 0, "fourth": null, "fourth_percent": 0, "nitrogen": 0}, "nominal_atomic_percent": {"Hf": 29.67, "O": 66.67, "Zr": 3.67}, "method": "The learned potential PET-MAD-S 1.6 cooled 6 melts of about 100 atoms (starting temperature 4200 to 4500 K) at 93 to 98 K/ps, with its pressure corrected to DFT's, to 45% of their starting temperature, and then to 300 K in a few ps. r²SCAN+rVV10 then relaxed each glass's atoms and volume at 0 K. Springs kept the hot anions from pairing. So fast a quench leaves more disorder than a real glass has, and the composition may really crystallise or unmix. VASP then calculated the cells in r²SCAN+rVV10 at one k-point, without spin. A cell counts as relaxed if no force is over 0.15 eV/Å. A learned potential proposes how the ions follow a strain or a field, and directions in which it slides are pinned. That can leave one cell's modulus a fifth too high. The moduli are Voigt's averages, an upper bound. Neighbours are counted within 1.32 times the cation's usual distance to its three nearest anions, and their means are over the cations. The mean bond length averages each kind of bond's median. The formation energy is from the elements' crystals and molecules, whose runs had their own cutoff and k-meshes, with no correction. The electrons' responses are plain r²SCAN's. The spectrum is of independent electrons on a finer mesh, with the empty bands raised by HSE06's shift. Tauc's line is fitted where α is 30,000 to 200,000 per cm, and no gap is given where it ends well below the cells' lowest transitions. The index is at 633 nm, from ε∞ in a finite field, with that spectrum's dispersion.", "check_against_measurements": {"summary": "Against measurements on dense films and bulk glasses of oxides and oxynitrides, this method's mean error, and its root-mean-square error in a change, were: density 1% low and 5% (45 cases); Young's modulus 18% low and 21% (29 cases); index 1% high and 3% (34 cases); dielectric constant κ 3% low and 37% (76 cases); Tauc gap 13% low and 23% (31 cases, and 1 with no value). Over amorphous materials of all sorts, they were 1% high and 2% for 50 bond lengths, and 1% high and 13% for 53 coordination numbers. No formation energy or thermal conductivity was compared.", "properties": {"density": {"bar": "met", "least_change_taken_as_resolved": "12%"}, "Young's modulus": {"bar": "missed, with an error in a change of 21% (23% among films), against a bar of 11% and 64% for predicting no change", "least_change_taken_as_resolved": "26%"}, "refractive index": {"bar": "missed, with an error in a change of 4.1% among films, against a bar of 3.5% and 19% for predicting no change", "least_change_taken_as_resolved": "7%"}, "dielectric constant κ": {"bar": "missed, with an error in a change of 37% (45% among films), against a bar of 15% and 90% for predicting no change", "least_change_taken_as_resolved": "57%"}, "Tauc gap": {"bar": "missed, with an error in a change of 23%, against a bar of 9% and 39% for predicting no change", "least_change_taken_as_resolved": "26%"}, "mean bond length": {"bar": "missed, with an error in a change of 2.7% among films, against a bar of 2% and 22% for predicting no change", "least_change_taken_as_resolved": "4%"}, "mean coordination number": {"bar": "missed, with an error in a change of 13% (15% among films), against a bar of 10% and 69% for predicting no change", "least_change_taken_as_resolved": "17%"}}}, "density_g_per_cm3": {"mean": 9.023, "standard_error": 0.064, "cells": 6}, "youngs_modulus_gpa": {"mean": 148.822, "standard_error": 6.048, "cells": 6}, "refractive_index": {"mean": 2.106, "standard_error": 0.014, "cells": 4}, "static_dielectric_constant": {"mean": 19.395, "standard_error": 0.783, "cells": 4}, "tauc_gap_ev": {"mean": 5.348, "standard_error": 0.089, "cells": 4}, "mean_coordination": {"mean": 6.46, "standard_error": 0.058, "cells": 6}, "mean_bond_length_angstrom": {"mean": 2.111, "standard_error": 0.004, "cells": 6}, "formation_energy_ev_per_atom": {"mean": -3.714, "standard_error": 0.005, "cells": 6}, "reuss_lower_bound_on_youngs_modulus_gpa": 133.871, "neighbours": {"Hf": {"O": {"number": 6.461, "median_distance_angstrom": 2.106}}, "O": {"Hf": {"number": 2.875, "median_distance_angstrom": 2.106}, "Zr": {"number": 0.355, "median_distance_angstrom": 2.149}}, "Zr": {"O": {"number": 6.455, "median_distance_angstrom": 2.149}}}, "spectrum": {"note": "Near and below the gap it includes the defect states that so fast a quench leaves.", "photon_energy_ev": [4.3, 4.8, 5.3, 5.8, 6.3, 6.8, 7.3, 7.8, 8.3], "epsilon_2": [0.0, 0.0, 0.036, 0.292, 1.081, 2.477, 4.011, 5.002, 5.509]}, "notes_on_the_results": {"remarks": ["HSE06's highest filled and lowest empty levels at Γ, which may be a defect's, lie 5.33, 5.24, 5.14, 5.01 eV apart in the cells. It puts the six levels on each side of the gap 1.12 eV further apart, on average, than r²SCAN does.", "Tauc's line is fitted to the cells' mean r²SCAN spectrum of independent electrons, raised by that much, where α is 30,000 to 200,000 cm⁻¹. α first reaches 10,000 cm⁻¹ at 5.50 eV and 100,000 cm⁻¹ at 6.20 eV.", "The cells' own indices are 2.121, 2.067, 2.131, 2.102, and those cells' mean density is 9.025 g/cm³."]}, "run_times": ["melt and quench on the learned potential PET-MAD-S 1.6 (with VASP's single points, to correct its pressure), 6 runs (99 to 102 atoms): 5,259 to 8,254 s each on 4 vCPUs (AMD EPYC, Intel Xeon).", "r²SCAN+rVV10 relaxation in VASP, 6 runs (99 to 102 atoms): 268 to 2,338 s each on 16 vCPUs (AMD EPYC, Intel Xeon).", "r²SCAN response to a field in VASP, 4 runs (99 to 102 atoms): 855 to 1,982 s each on 16 vCPUs (AMD EPYC, Intel Xeon).", "r²SCAN+rVV10 force constants in VASP, 4 runs (99 to 102 atoms): 516 to 699 s each on 16 vCPUs (AMD EPYC, Intel Xeon).", "r²SCAN+rVV10 elastic constants in VASP, 6 runs (99 to 102 atoms): 824 to 1,376 s each on 16 vCPUs (AMD EPYC, Intel Xeon).", "HSE06 levels in VASP, 4 runs (99 to 102 atoms): 212 to 285 s each on 16 vCPUs (AMD EPYC, Intel Xeon).", "r²SCAN optical spectrum in VASP, 4 runs (99 to 102 atoms): 465 to 828 s each on 16 vCPUs (AMD EPYC, Intel Xeon)."]}